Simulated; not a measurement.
{"formula": "Sr4Nb3O10(PO4)", "space_group": "P1", "property": "band gap", "method": {"name": "HSE06, without phonons or spin–orbit coupling, but for the values that name the coupling", "program": "dft", "known_error": "In our tests on 25 oxides of early transition metals to which it gave 2 to 4 eV, HSE06 missed the measured gap, mostly an edge of absorption, by 0.4 eV on average, and was usually too wide."}, "notes": ["Coordinates of k are in the reciprocal axes of the conventional cell."], "values": {"band_gap_eV": 3.56, "gap_type": "indirect", "valence_top_at": "zone-boundary point k = (0.5, 0, −0.5)", "conduction_bottom_at": "Γ", "least_direct_gap_eV": 4.23, "least_direct_gap_at": "Γ", "band_gap_with_spin_orbit_eV": 3.56}, "structure": {"cell": {"a": 4.076, "b": 5.677, "c": 13.172, "alpha": 95.17, "beta": 97.86, "gamma": 90.86}, "sites": [["Sr", "1a", 0, 0, 0], ["Sr", "1a", 0.1243, 0.5547, 0.2395], ["Sr", "1a", 0.2795, 0.0986, 0.5545], ["Sr", "1a", 0.8259, 0.6455, 0.7341], ["Nb", "1a", 0.5157, 0.4925, 0.0152], ["Nb", "1a", 0.6071, 0.0441, 0.2371], ["Nb", "1a", 0.7543, 0.5875, 0.4594], ["P", "1a", 0.2827, 0.1393, 0.7929], ["O", "1a", 0.0474, 0.4723, 0.027], ["O", "1a", 0.1327, 0.0244, 0.2225], ["O", "1a", 0.2208, 0.5827, 0.4385], ["O", "1a", 0.3169, 0.3544, 0.7313], ["O", "1a", 0.3655, 0.9166, 0.7264], ["O", "1a", 0.4671, 0.1961, 0.9069], ["O", "1a", 0.5308, 0.6981, 0.9185], ["O", "1a", 0.5932, 0.2045, 0.1085], ["O", "1a", 0.5918, 0.7195, 0.1338], ["O", "1a", 0.6673, 0.3316, 0.32], ["O", "1a", 0.6811, 0.8179, 0.3364], ["O", "1a", 0.7689, 0.3537, 0.5476], ["O", "1a", 0.7776, 0.8384, 0.5575], ["O", "1a", 0.9336, 0.0892, 0.8139]], "relaxed_in": "r²SCAN", "starting_structure": "a calculated one from the Alexandria database"}, "ground_state": {"method": "r²SCAN", "program": "dft", "energy_above_hull_meV_per_atom": 63, "band_gap_eV": 2.51, "magnetic_order": "none"}, "notes_on_the_results": {"notes": ["Spin–orbit coupling doesn't change the gap in r²SCAN on this structure, and so is taken not to change HSE06's."]}, "run_times": {"this_property": ["HSE06 single point with band energies (22 atoms, 36 k-points, bands at 5 k-points): 40 s on 16 vCPUs (AMD EPYC).", "r²SCAN+SOC single point with band energies (22 atoms, 36 k-points, with a search for the band edges over many further k-points): 99 s on 16 vCPUs (AMD EPYC).", "Together these used 37 vCPU-minutes.", "Of these, the runs added for a study of the band edges with spin–orbit coupling (methods run: r²SCAN+SOC) used 26 vCPU-minutes.", "A calculation may also rest on runs that weren't added for it."]}}